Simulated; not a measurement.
{"formula": "CsCdScSe3", "space_group": "P2_1/m", "property": "effective masses", "method": {"name": "r²SCAN+rVV10 without spin–orbit coupling or phonons, as the bare bands' conductivity masses, averaged over each edge's carriers at 300 K", "program": "The DFT code and BoltzTraP2 26.3.1", "known_error": "In our tests against HSE06 with spin–orbit coupling, r²SCAN's mean masses were 8% off for the electrons of 12 semiconductors and 13% off for the holes of nine, which were mostly too light."}, "notes": ["A carrier's mass is the harmonic mean over directions.", "The distance to the next band is the least at one k-point, among the states within 0.1 eV of the edge.", "Coordinates of k are in the reciprocal axes of the conventional cell.", "The remaining notes are on the crystal's structure and ground state.", "The gap in r²SCAN+rVV10 is typically 20 to 30% too narrow, by our tests."], "values": {"electron_mass_mₑ": 1.0, "electron_masses_by_direction_mₑ": {"along b": 0.43, "at 7° from a": 1.9, "at 7° from the normal to the ab plane": 11}, "electron_density_of_states_mass_mₑ": 2.2, "effective_density_of_conduction_states_at_300_K_per_cm3": 8.5e+19, "conduction_bottom_at": "zone-boundary point k = (0, 0, 0.5)", "distance_to_the_next_conduction_band_eV": 0.17, "hole_mass_mₑ": 1.0, "hole_masses_by_direction_mₑ": {"at 7° from [101]": 0.61, "along b": 1.1, "along [10−1]": 3.5}, "hole_density_of_states_mass_mₑ": 1.5, "effective_density_of_valence_states_at_300_K_per_cm3": 4.7e+19, "valence_top_at": "Γ", "distance_to_the_next_valence_band_eV": 0.0}, "structure": {"cell": {"a": 9.13, "b": 4.105, "c": 10.36, "beta": 111.99}, "sites": [["Cs", "2e", 0.2333, 0.25, 0.2555], ["Cd", "2e", 0.0813, 0.25, 0.6176], ["Sc", "2e", 0.6679, 0.25, 0.1248], ["Se", "2e", 0.1275, 0.25, 0.8782], ["Se", "2e", 0.5191, 0.25, 0.8549], ["Se", "2e", 0.7685, 0.25, 0.4389]], "relaxed_in": "r²SCAN+rVV10", "starting_structure": "a calculated one from the Alexandria database"}, "ground_state": {"method": "r²SCAN+rVV10", "program": "dft", "energy_above_hull_meV_per_atom": 42, "magnetic_order": "none"}, "notes_on_the_results": {"notes": ["The conduction band comes within 0.02 eV of its bottom at Γ too."]}, "run_times": {"this_property": ["r²SCAN+rVV10 single point with band energies, 6 runs (12 atoms, 32 k-points): from 13 s (bands at 46 k-points) to 44 s (bands at 320 k-points) on 16 vCPUs (Intel Xeon), summing to 2.5 min.", "BoltzTraP2, band interpolation and Boltzmann transport (12 atoms, 7 bands, 804 irreducible k-points): 19 s on 4 vCPUs (AMD EPYC).", "Together these used 42 vCPU-minutes."]}}